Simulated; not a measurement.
{"title": "Electromigration: the electrons' wind on Al as it jumps into a vacancy of Cu3Al", "method": "Plane-wave PAW DFT, at 570 eV with a Fermi–Dirac smearing of 0.1 eV and no spin–orbit coupling, in a cell of 128 sites at the cold lattice. r²SCAN relaxed this named jump's ends, from shaken starts, and its path, by a nudged elastic band of five images that also tried three routes to the side, and searched its start and top for lower electronic states. Other routes through the crystal weren't searched here. On a spline through that band, and with no further relaxation, 17 images (half of them by symmetry) gave self-consistent Hamiltonians on 4×4×4 k-points, which the program projected on s, p and d orbitals on 2×2×2. The highest energy is that of a parabola through the top three. The wind is from our own script, and not from that program. It sets each Hamiltonian into the infinite crystal, solves for the scattered waves at the Fermi level (broadened by 0.06 eV) to all orders, fills them as a current would with one relaxation time for all, and sums their work on the atom and its yielding neighbours. Between images it interpolates the Hamiltonians by a cubic, and takes more points of that wherever the force peaks. PBEsol, RPBE and LAK take the same path, scaled to each one's own volume of the crystal, and start from the same spin state. This is a jump in the bulk, whereas atoms in a thin line mostly move along its boundaries and faces. LAK's energies aren't given.", "our tests": "From cells of 64 sites to ones of 108 or 125, r²SCAN's K changed by 1 to 11% for the own atoms of Al, Cu and Mo, by 9 µΩ·cm (over half of a value near zero) for Rh's, and by 40% for Ni in NiAl. From about 100 sites to twice as many, it changed by 7% for that jump and by 4% for one of Al in CuAl2. Twice as many images changed it by 2% or less for Mn in Cu and Nb in Al3Nb, by 3 and 12 µΩ·cm (17% and nearly all, of values near zero) for Ir in IrAl and Rh in RhSi, and by 6 to 48% for Co in Cu, Rh, Ir, W and Co2Si, whose electronic state seems to switch on the way. A band of 11 images changed it by at most 5% in five crooked jumps, and twice the broadening raised Mo's by 11%. On unrelaxed jumps in PBEsol, a rough second route through the program's own linear response gave the force at the top within about 15% in Cu and Al and 35% in Mo. The single relaxation time is untested, and matters most where electrons and holes nearly cancel.", "lab check": "This method missed its lab check. Against 14 firmly measured effective charges times resistivities, nearly all in noble or simple metals, the main method had the wrong sign in 1 (sodium, whose cold cell distorted), and erred by a factor of 1.7 on average, with a wrong sign counted as tenfold. Against 14 less certain ones it had the wrong sign in 4, and the factor was 3.3. In transition metals its sign was wrong in 3 of 4. Most measurements include the direct force, and laboratories differ severalfold. We found none for Ru, Mo, Rh, Ir, W or a compound.", "host": {"formula": "Cu3Al", "structure": "space group Pmmn", "space group": "Pmmn (59)", "a, b and c in r²SCAN, Å": [4.187, 5.14, 4.477]}, "jump": {"sites": "from the Al site to another", "length, Å": 4.19, "in units of a, b and c": [-1.0, 0.0, 0.0], "its path, in r²SCAN": "With its copies this jump leads only along chains."}, "result": {"about": "K is the current's work over the whole jump, divided by the jump's length, the charge e and the current density. It's negative where the atom is pushed along the electrons' flow, towards the anode, and K over the metal's resistivity is the wind's part of this jump's effective charge Z*. The field's direct force isn't in it. An element's measured Z* combines all the jumps that carry it through the crystal, and a solute's also has the flow of vacancies around it.", "the wind's coefficient K, in µΩ·cm, for a current along the jump": {"r²SCAN": -30, "PBEsol": -25, "RPBE": -41, "LAK": -46}, "K with the Fermi level 0.05 eV lower and higher, in r²SCAN": [-29, -30], "direction": "As calculated, with the current along the jump, the wind pushes it along the electrons' flow in each method, and their range is 59% of their mean.", "the size of its mean force at 10 MA/cm², in r²SCAN, eV/µm": 0.03, "the highest energy over the start, with no current, eV": {"r²SCAN": 4.03, "PBEsol": 4.04, "RPBE": 3.52}, "rates": {"about": "The common logarithm of (kT/h) exp(−E/kT), per second, for this jump once the vacancy is there, with the highest energy as E. The prefactor is assumed, so it may be a power of ten or two off. In our tests, larger cells changed such barriers by up to 7%, or by up to about 2.5 powers of ten at 105 °C.", "105 °C": {"r²SCAN": -40.8, "PBEsol": -40.9, "RPBE": -34.0}, "400 °C": {"r²SCAN": -17.0, "PBEsol": -17.1, "RPBE": -13.2}}}, "along the path, in r²SCAN": {"the atom's progress along the jump at each image, Å": [0.01, 0.18, 0.37, 0.59, 0.84, 1.12, 1.42, 1.75, 2.09, 2.43, 2.76, 3.07, 3.35, 3.6, 3.81, 4.0, 4.18], "energy at each image, eV": [0.0, 0.2, 0.65, 1.26, 1.95, 2.66, 3.32, 3.83, 4.03, 3.83, 3.32, 2.66, 1.95, 1.26, 0.65, 0.2, 0.0], "K in each stretch between images, µΩ·cm": [14, 25, 11, -21, -47, -52, -53, -58, -58, -53, -52, -47, -21, 11, 25, 14], "its nearest atoms in r²SCAN, Å": {"at the start": ["5 Cu at 2.57", "7 Cu at 2.58"], "at the top": ["2 Cu at 2.19", "1 Cu at 2.26"]}, "the whole defect's resistivity, µΩ·cm per at.%": {"by our script, with Ziman's formula, along the jump": {"at the start": 5.6, "at the middle image": 10.0}, "at the start, as a mean over directions": {"by that formula": 7.56, "by the program's own solver, in r²SCAN": 6.91}}}, "series": ["The electrons' wind on the host atoms in conductors for wiring"], "structures, in r²SCAN": {"crystal": {"primitive vectors, Å": [[-4.1871, 0.0, 0.0], [0.0, 0.0, -4.4774], [0.0, -5.1395, 0.0]], "atoms, Å": ["Al 0 0 -1.4999", "Al -2.0935 -2.5698 -2.9775", "Cu 0 -2.5698 -1.4883", "Cu -2.0935 0 -2.9892", "Cu 0 -3.8501 -3.7419", "Cu 0 -1.2894 -3.7419", "Cu -2.0935 -3.8592 -0.7356", "Cu -2.0935 -1.2803 -0.7356"], "supercell, in primitive vectors": [[-2, 2, 0], [-2, -2, 0], [2, 0, 2]]}, "the jump's two sites, Å": [[0.0, 0.0, -1.4999], [-4.1871, 0.0, -1.4999]], "the atom and its nearest at the start, from its first site": ["Al -0.01 0.002 -0.004", "Cu 0.003 2.573 0.011", "Cu -2.118 1.266 0.755", "Cu 0.003 -2.57 0.01", "Cu -2.117 -1.267 0.754", "Cu 2.093 -0.001 -1.49", "Cu -2.123 -0.001 -1.476", "Cu 2.089 1.279 0.764", "Cu 2.09 -1.283 0.762", "Cu 0.002 1.288 2.234", "Cu 0.001 -1.286 2.235", "Cu 0.004 1.29 -2.246", "Cu 0.004 -1.288 -2.244", "Al -2.1 2.553 -1.472", "Al -2.102 -2.556 -1.472", "Al 2.094 2.57 -1.48", "Cu -2.105 -0.001 2.968", "Al 2.095 -2.573 -1.481", "Cu 2.097 -0.002 2.99", "Al 4.186 0.002 0.008"], "the atom and its nearest at the top, from its first site": ["Al -2.094 -0.009 0.247", "Cu -2.093 -2.019 1.104", "Cu -2.094 2.006 1.099", "Cu -2.094 0.001 -2.009", "Cu -2.094 -0.002 2.871", "Al -2.094 -2.519 -1.433", "Al -2.094 2.517 -1.433", "Cu -0.006 -1.273 2.215", "Cu -4.181 -1.274 2.215", "Cu -4.182 1.273 2.216", "Cu -0.005 1.274 2.216", "Cu -4.207 -2.559 -0.024", "Cu 0.02 -2.559 -0.024", "Cu -4.207 2.56 -0.023", "Cu 0.02 2.561 -0.022", "Cu -4.195 -1.302 -2.254", "Cu 0.007 -1.302 -2.254", "Cu 0.008 1.302 -2.254", "Cu -4.195 1.302 -2.255", "Al -2.094 -2.652 3.281", "Al -2.093 2.649 3.275"]}, "run_times": ["r²SCAN relaxation of the perfect crystal (8 atoms): 49 s on 8 vCPUs (AMD EPYC).", "r²SCAN relaxations and nudged elastic band in the DFT code (127 atoms): 6,743 s on 16 vCPUs (Intel Xeon 6975P-C).", "r²SCAN single points along a jump, with their models in local orbitals, in the DFT code (127 atoms): 4,372 s on 32 vCPUs (Intel Xeon).", "PBEsol stresses of the perfect crystal, for its volume, in the DFT code (8 atoms): 100 s on 8 vCPUs (AMD EPYC).", "PBEsol single points along a jump, with their models in local orbitals, in the DFT code (127 atoms): 1,478 s on 32 vCPUs (AMD EPYC).", "RPBE stresses of the perfect crystal, for its volume, in the DFT code (8 atoms): 96 s on 8 vCPUs (AMD EPYC).", "RPBE single points along a jump, with their models in local orbitals, in the DFT code (127 atoms): 3,761 s on 32 vCPUs (AMD EPYC).", "LAK stresses of the perfect crystal, for its volume, in the DFT code (8 atoms): 55 s on 8 vCPUs (AMD EPYC).", "LAK single points along a jump, with their models in local orbitals, in the DFT code (127 atoms): 1,660 s on 32 vCPUs (AMD EPYC).", "r²SCAN residual resistivity in the DFT code (127 atoms): 721 s on 16 vCPUs (AMD EPYC 9755)."]}